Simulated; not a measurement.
{"series": "Permittivity and gap: a (101) superlattice of rutile TiO₂ and another oxide, with 1 and 3 planes of cations in turn, stress-free", "what_changes": "that oxide", "about": "These values are gathered from the members' own records, and the series may have further members that aren't given here. A pair of members is compared in the methods that have both. The methods disagree on it if two put it in opposite orders, each by more than any stated margin, and it's otherwise too close to tell if one is within that margin. Signs are counted likewise. A percentage is null where the mean size is within the margin. Agreement between methods doesn't show that they're right.", "quantities": [{"quantity": "1000 over the static permittivity normal to the layers", "methods_and_checks": ["DFT in VASP at 0 K, in small ordered cells, from structures that the learned potential PET-MAD proposed. Each functional has its own relaxations. A ferroelectric cell's permittivity is that of one frozen domain. So a dopant or strain that makes it more polar can lower it here, and yet raise it at room temperature, by bringing the Curie point nearer. No such permittivity has a check against measurements. Of the checks against measurements that bear on such cells, r²SCAN+rVV10 passed 1 and missed 2, as the members' records say. None was of a superlattice. Undoped rutile TiO₂ is much too soft here. Its permittivity in r²SCAN+rVV10 is about 270 along a and 440 along c, against a measured 90 and 167 at room temperature, and 115 and 251 at 4 K (Samara and Peercy). So it probably turns polar too readily with strain or dopants. In PBEsol even the stress-free crystal distorts, by its vibration at (½, ½, ¼), which the real one doesn't."], "members": [{"member": "GeO₂", "r²SCAN+rVV10": 56.3, "PBEsol": 43.1, "LDA": 53.2}, {"member": "HfO₂", "note": "By formal charges, its ions' shifts give a polarisation in µC/cm² of 8.2 in r²SCAN+rVV10, 8.8 in PBEsol and 7.5 in the LDA. Its own record lists a doubt.", "r²SCAN+rVV10": 30.2, "PBEsol": 27.7, "LDA": 29.1}, {"member": "SiO₂", "note": "By formal charges, its ions' shifts give a polarisation in µC/cm² of 2.5 in r²SCAN+rVV10, 7.9 in PBEsol and 8.2 in the LDA. Its own record lists a doubt.", "r²SCAN+rVV10": 53.4, "PBEsol": 59.8, "LDA": 63.4}, {"member": "SnO₂", "note": "By formal charges, its ions' shifts give a polarisation in µC/cm² of 6.6 in r²SCAN+rVV10, 7.5 in PBEsol and 6.2 in the LDA.", "r²SCAN+rVV10": 68.8, "PBEsol": 65.1, "LDA": 67.5}, {"member": "ZrO₂", "note": "By formal charges, its ions' shifts give a polarisation in µC/cm² of 8.6 in r²SCAN+rVV10, 9 in PBEsol and 7.6 in the LDA. Its own record lists a doubt.", "r²SCAN+rVV10": 23.4, "PBEsol": 21.9, "LDA": 24.2}], "agreement": {"margin": 0.6, "all methods": {"on_each_member's_sign": {"agree": 5, "disagree": 0}, "on_each_pair's_order": {"agree": 9, "disagree": 1}}, "PBEsol against r²SCAN+rVV10": {"on_each_member's_sign": {"agree": 5, "disagree": 0}, "on_each_pair's_order": {"agree": 9, "disagree": 1}, "mean_difference": -2.9, "mean_absolute_difference_as_percent_of_the_mean_size": 11.8, "mean_absolute_difference_in_changes_between_members_as_percent_of_their_mean_size": 35.4}, "LDA against r²SCAN+rVV10": {"on_each_member's_sign": {"agree": 5, "disagree": 0}, "on_each_pair's_order": {"agree": 9, "disagree": 1}, "mean_difference": 1.06, "mean_absolute_difference_as_percent_of_the_mean_size": 7.0, "mean_absolute_difference_in_changes_between_members_as_percent_of_their_mean_size": 24.2}}}, {"quantity": "1000 over the mean static permittivity", "methods_and_checks": ["DFT in VASP at 0 K, in small ordered cells, from structures that the learned potential PET-MAD proposed. Each functional has its own relaxations. A ferroelectric cell's permittivity is that of one frozen domain. So a dopant or strain that makes it more polar can lower it here, and yet raise it at room temperature, by bringing the Curie point nearer. No such permittivity has a check against measurements. Of the checks against measurements that bear on such cells, r²SCAN+rVV10 passed 1 and missed 2, as the members' records say. None was of a superlattice. Undoped rutile TiO₂ is much too soft here. Its permittivity in r²SCAN+rVV10 is about 270 along a and 440 along c, against a measured 90 and 167 at room temperature, and 115 and 251 at 4 K (Samara and Peercy). So it probably turns polar too readily with strain or dopants. In PBEsol even the stress-free crystal distorts, by its vibration at (½, ½, ¼), which the real one doesn't."], "members": [{"member": "GeO₂", "r²SCAN+rVV10": 18.2, "PBEsol": 5.7, "LDA": 12.9}, {"member": "HfO₂", "note": "By formal charges, its ions' shifts give a polarisation in µC/cm² of 8.2 in r²SCAN+rVV10, 8.8 in PBEsol and 7.5 in the LDA. Its own record lists a doubt.", "r²SCAN+rVV10": 31.0, "PBEsol": 30.2, "LDA": 28.3}, {"member": "SiO₂", "note": "By formal charges, its ions' shifts give a polarisation in µC/cm² of 2.5 in r²SCAN+rVV10, 7.9 in PBEsol and 8.2 in the LDA. Its own record lists a doubt.", "r²SCAN+rVV10": 6.4, "PBEsol": 28.2, "LDA": 31.5}, {"member": "SnO₂", "note": "By formal charges, its ions' shifts give a polarisation in µC/cm² of 6.6 in r²SCAN+rVV10, 7.5 in PBEsol and 6.2 in the LDA.", "r²SCAN+rVV10": 41.4, "PBEsol": 45.1, "LDA": 38.9}, {"member": "ZrO₂", "note": "By formal charges, its ions' shifts give a polarisation in µC/cm² of 8.6 in r²SCAN+rVV10, 9 in PBEsol and 7.6 in the LDA. Its own record lists a doubt.", "r²SCAN+rVV10": 25.3, "PBEsol": 24.5, "LDA": 24.4}], "agreement": {"margin": 0.5, "all methods": {"on_each_member's_sign": {"agree": 5, "disagree": 0}, "on_each_pair's_order": {"agree": 7, "disagree": 3}}, "PBEsol against r²SCAN+rVV10": {"on_each_member's_sign": {"agree": 5, "disagree": 0}, "on_each_pair's_order": {"agree": 8, "disagree": 2}, "mean_difference": 2.28, "mean_absolute_difference_as_percent_of_the_mean_size": 32.4, "mean_absolute_difference_in_changes_between_members_as_percent_of_their_mean_size": 88.3}, "LDA against r²SCAN+rVV10": {"on_each_member's_sign": {"agree": 5, "disagree": 0}, "on_each_pair's_order": {"agree": 7, "disagree": 3}, "mean_difference": 2.74, "mean_absolute_difference_as_percent_of_the_mean_size": 29.8, "mean_absolute_difference_in_changes_between_members_as_percent_of_their_mean_size": 75.6}}}, {"quantity": "the permittivity between fields of ±1 MV/cm normal to the layers", "methods_and_checks": ["DFT in VASP at 0 K, in small ordered cells, from structures that the learned potential PET-MAD proposed. Each functional has its own relaxations. Of the checks against measurements that bear on such cells, r²SCAN+rVV10 passed none and missed 1, as the members' records say. None was of a superlattice."], "members": [{"member": "GeO₂", "r²SCAN+rVV10": 17.8, "PBEsol": 22.3, "LDA": 18.7}, {"member": "HfO₂", "note": "Its own record lists a doubt.", "r²SCAN+rVV10": 33.0, "PBEsol": 36.0, "LDA": 34.4}, {"member": "SiO₂", "note": "Its own record lists a doubt.", "r²SCAN+rVV10": 19.0, "PBEsol": 16.7, "LDA": 15.8}, {"member": "SnO₂", "r²SCAN+rVV10": 14.5, "PBEsol": 15.4, "LDA": 14.8}, {"member": "ZrO₂", "note": "Its own record lists a doubt.", "r²SCAN+rVV10": 42.7, "PBEsol": 45.6, "LDA": 41.3}], "agreement": {"margin": 1.2, "all methods": {"on_each_member's_sign": {"agree": 5, "disagree": 0}, "on_each_pair's_order": {"agree": 8, "disagree": 0, "too_close_to_tell": 2}}, "PBEsol against r²SCAN+rVV10": {"on_each_member's_sign": {"agree": 5, "disagree": 0}, "on_each_pair's_order": {"agree": 9, "disagree": 0, "too_close_to_tell": 1}, "mean_difference": 1.8, "mean_absolute_difference_as_percent_of_the_mean_size": 10.7, "mean_absolute_difference_in_changes_between_members_as_percent_of_their_mean_size": 21.9}, "LDA against r²SCAN+rVV10": {"on_each_member's_sign": {"agree": 5, "disagree": 0}, "on_each_pair's_order": {"agree": 8, "disagree": 0, "too_close_to_tell": 2}, "mean_difference": -0.4, "mean_absolute_difference_as_percent_of_the_mean_size": 5.7, "mean_absolute_difference_in_changes_between_members_as_percent_of_their_mean_size": 16.1}}}, {"quantity": "the gap, in eV", "methods_and_checks": ["DFT in VASP at 0 K, in small ordered cells, from structures that the learned potential PET-MAD proposed. Each functional has its own relaxations, but for the hybrids and any G₀W₀, which are on the r²SCAN+rVV10 structures. Of the checks against measurements that bear on such cells, HSE06 passed 1 and missed none, as the members' records say. None was of a superlattice."], "members": [{"member": "GeO₂", "r²SCAN+rVV10": 2.21, "PBEsol": 1.7, "LDA": 1.75, "HSE06": 3.51, "dielectric-dependent hybrid": 3.65}, {"member": "HfO₂", "note": "Its own record lists a doubt.", "r²SCAN+rVV10": 3.02, "PBEsol": 2.71, "LDA": 2.57, "HSE06": 4.26, "dielectric-dependent hybrid": 4.44}, {"member": "SiO₂", "note": "Its own record lists a doubt.", "r²SCAN+rVV10": 1.88, "PBEsol": 1.59, "LDA": 1.56, "HSE06": 3.22, "dielectric-dependent hybrid": 3.6}, {"member": "SnO₂", "r²SCAN+rVV10": 2.38, "PBEsol": 1.62, "LDA": 1.82, "HSE06": 3.48, "dielectric-dependent hybrid": 3.68}, {"member": "ZrO₂", "note": "Its own record lists a doubt.", "r²SCAN+rVV10": 3.06, "PBEsol": 2.71, "LDA": 2.58, "HSE06": 4.27, "dielectric-dependent hybrid": 4.35}], "agreement": {"margin": 0.02, "all methods": {"on_each_member's_sign": {"agree": 5, "disagree": 0}, "on_each_pair's_order": {"agree": 8, "disagree": 2}}, "PBEsol against r²SCAN+rVV10": {"on_each_member's_sign": {"agree": 5, "disagree": 0}, "on_each_pair's_order": {"agree": 8, "disagree": 1, "too_close_to_tell": 1}, "mean_difference": -0.444, "mean_absolute_difference_as_percent_of_the_mean_size": 17.7, "mean_absolute_difference_in_changes_between_members_as_percent_of_their_mean_size": 36.0}, "LDA against r²SCAN+rVV10": {"on_each_member's_sign": {"agree": 5, "disagree": 0}, "on_each_pair's_order": {"agree": 9, "disagree": 0, "too_close_to_tell": 1}, "mean_difference": -0.454, "mean_absolute_difference_as_percent_of_the_mean_size": 18.1, "mean_absolute_difference_in_changes_between_members_as_percent_of_their_mean_size": 16.1}, "HSE06 against r²SCAN+rVV10": {"on_each_member's_sign": {"agree": 5, "disagree": 0}, "on_each_pair's_order": {"agree": 8, "disagree": 1, "too_close_to_tell": 1}, "mean_difference": 1.24, "mean_absolute_difference_as_percent_of_the_mean_size": 49.3, "mean_absolute_difference_in_changes_between_members_as_percent_of_their_mean_size": 18.0}, "dielectric-dependent hybrid against r²SCAN+rVV10": {"on_each_member's_sign": {"agree": 5, "disagree": 0}, "on_each_pair's_order": {"agree": 9, "disagree": 1}, "mean_difference": 1.43, "mean_absolute_difference_as_percent_of_the_mean_size": 57.1, "mean_absolute_difference_in_changes_between_members_as_percent_of_their_mean_size": 31.5}}}]}